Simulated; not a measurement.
{"formula": "La5Te5S", "space_group": "C2/m", "property": "orbital make-up of the electronic states", "method": {"name": "r²SCAN+rVV10, with Löwdin's projections of the states", "program": "our DFT code", "known_error": "In our tests on 61 crystals, our DFT code and VASP agreed within 0.05 eV on a centre and 1 point on a share nine times in ten, but another choice of orbitals often changes a share by 10 to 60% of itself, and typically moves a centre by 0.1 eV, or by 0.3 for an early metal's d and 0.7 for a metal's p."}, "notes": ["Our DFT code projects the states on free atoms' orbitals, made orthogonal by Löwdin's method, and our own script averages over energy, so counts and shares are approximate.", "A shell's centre is the mean energy of the middle 80% of its filled states, over all its element's atoms, and its marks are the means around their 10% and 90% points. Its count includes its share of the bonds, so a formally empty shell has one too.", "Energies are from the Fermi level, and states are counted down to −12 eV, or −17 for La 5d, Te 5s, Te 5p and S 3p. A shell may have gaps between its marks, so its centre is a mean and needn't be a level. Weight in a distant band can pull a mark far out, and the centre too.", "Densities of states are of both spins, and are converged to about 5%, except beside narrow peaks and in dips. Those at the Fermi level are averaged over about 0.1 eV, so beside a steep edge they take in its tail.", "The rest of the states lies in shells that aren't named, such as most elements' outer s, or in no orbital, as between the atoms. Most metals' empty p shells aren't projected on, so their neighbours' counts and shares take in part of that weight.", "The d shell of La is wide enough to take in part of the neighbours' states, so its weight in the filled states and at the Fermi level can be too high.", "The f shell of La is empty in the free atom, so its count is mixed in from other states, and its weight in the filled states and at the Fermi level depends much on the projection.", "These states are calculated without spin–orbit coupling, which would split Te 5p."], "values": {"filled_shells": {"La 5d": {"electrons_per_atom": 2.1, "centre_eV": null, "lower_mark_eV": null, "upper_mark_eV": -0.3}, "La 4f": {"electrons_per_atom": 0.2, "centre_eV": -2.41, "lower_mark_eV": -4.8, "upper_mark_eV": -0.2}, "Te 5s": {"electrons_per_atom": 1.6, "centre_eV": -11.62, "lower_mark_eV": -11.9, "upper_mark_eV": -11.2}, "Te 5p": {"electrons_per_atom": 4.4, "centre_eV": -3.3, "lower_mark_eV": -4.3, "upper_mark_eV": -2.3}, "S 3p": {"electrons_per_atom": 4.6, "centre_eV": -4.52, "lower_mark_eV": -5.0, "upper_mark_eV": -3.8}}, "states_at_the_fermi_level_per_eV_per_atom": 0.46, "mean_states_per_eV_per_atom_in_ranges_from_the_fermi_level": {"−1.5 to 0 eV": 0.18, "−0.3 to 0 eV": 0.42, "0 to 0.3 eV": 0.45, "0 to 1.5 eV": 1.61}, "shares_at_the_fermi_level_percent": {"La 5d": 76, "La 4f": 12, "Te 5p": 6, "S 3p": 1, "the rest": 5}, "states_at_the_fermi_level_per_eV_per_atom_of_its_element": {"La 5d": 0.76, "La 4f": 0.13, "Te 5s": 0.001, "Te 5p": 0.062, "S 3p": 0.034}}, "structure": {"cell": {"a": 14.205, "b": 6.357, "c": 8.905, "beta": 108.64}, "sites": [["La", "2a", 0, 0, 0], ["La", "4i", 0.3435, 0, 0.1589], ["La", "4i", 0.3434, 0, 0.6821], ["Te", "2d", 0, 0.5, 0.5], ["Te", "4i", 0.1624, 0, 0.8226], ["Te", "4i", 0.1709, 0, 0.3368], ["S", "2b", 0, 0.5, 0]], "relaxed_in": "r²SCAN+rVV10", "starting_structure": "a calculated one from the Alexandria database"}, "ground_state": {"method": "r²SCAN+rVV10", "program": "our DFT code", "energy_above_hull_meV_per_atom": 60, "magnetic_order": "none"}, "notes_on_the_results": {"notes": ["Part of La 5d lies far down, among the s bands, which pull its lower mark down to −8.7 eV, and can pull its centre too, which comes out at −3.20 eV, so neither is given as a value.", "Within 1.5 eV of the Fermi level the density of states, per eV and atom and averaged over about 0.1 eV, is highest (8.95) at the upper end of that range. Unaveraged, it is under 0.002, as in a gap or a very light band, from about −1.77 to −1.02 eV."]}, "run_times": {"this_property": ["Our DFT code, r²SCAN+rVV10 single point with density of states (11 atoms, 180 k-points, 1,152-point k-mesh for the density of states): 76 s on 16 vCPUs (AMD EPYC)."]}}